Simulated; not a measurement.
{"film": "amorphous Ga₂O₃", "defect": "two H in an oxygen vacancy", "method": "Plane-wave PAW DFT in VASP 6.6.1, with the potentials In_d, Ga_d_GW, Zn, O and H, at 450 eV, in a periodic amorphous cell of about 72 metal atoms, made self-consistent at the one k-point (¼, ¼, ¼). Each run begins with a rough one in PBEsol, which in a charged cell gives a BRMIX warning, as it starts from neutral atoms. Every run is a single point at a structure that r²SCAN relaxed in our DFT code, in a cell that a learned potential had quenched. A defect's structure is a minimum from a search about one site. It needn't be the lowest there, nor its charge the stable one. The cell has one defect for about 100 O, and a uniform background cancels any charge. Its O are matched to the perfect film's by the least movement, which also names any vacant site, and a distance from the defect is from the nearest of that site and its H. r²SCAN and LAK are meta-GGAs, and HSE06 is a screened hybrid. A shift is a core electron's binding energy, as XPS sees it, less its element's mean in the perfect cell. An initial-state shift has no hole, and is that of the depth of r²SCAN's 1s level, for the metals too. A shift with the hole comes from the cost in total energy of taking an electron from one atom's O 1s, In 3d, Ga 2p or Zn 2p shell and out of the cell, while the valence electrons relax, without spin, and the atoms and the other core electrons are held. That cost less the 1s level's depth is set against its mean over eight O, or two atoms of that metal, drawn at random from the perfect cell, and the difference is added to the initial-state shift. A defect's cell is aligned with the perfect one on the levels of the half of the atoms that lie furthest from the defect. The atoms described are any hydroxyl's O, the nearest metal to any H on metal and, where electrons are trapped, the nearby metal or pair of metals whose spheres gain most s electrons in r²SCAN. Beside an H, those must also match the metals that hold the electrons in our DFT code. If that leaves no O or no metal, the most changed one is added, which is that within 4 Å whose 1s level the defect moves most, up or down. In, Ga and Zn count as bonded to O within 2.65, 2.35 and 2.5 Å, and to H within 2.45, 2.2 and 2.25, and H to O within 1.3.", "film's_making": "The film is modelled by 8 cubic, periodic and stoichiometric cells of 180 atoms, with no surface and no hydrogen of their own. A learned potential cooled each from a melt, at 10 K/ps from 1,900 to 700 K, at no pressure. r²SCAN relaxed the cells to zero pressure, though a cube keeps a shear stress of about 1 GPa, and aged them: it put a vacancy (neutral, and +2) or a proton at each O, or a hydride beside each metal atom, relaxed, undid that and relaxed again, and kept any form that was over 0.04 eV lower with no O–O or metal–metal bond. A wider search can still find lower ones. A sputtered or ALD film isn't made so, and its structure may differ.", "known_errors": "An initial-state shift can have the wrong sign beside a defect: in our first 450 or so defects, r²SCAN's hole added 0.4 to 1.0 eV at a hydroxyl, and took 0.3 to 1.0 eV from a metal with trapped electrons, 0.2 ± 0.1 from a hydride's metal and 0.1 ± 0.2 from an O beside a vacancy. Beside a charged defect that was alone, with no free carriers, the shifts would be roughly 0.2 eV higher for each positive charge and lower for each negative one, which can be 100% of them, and that isn't added. The few drawn atoms leave the zero of the shifts with a hole unsure by about 0.04 eV, or 8% of a shift of 0.5 eV. In five defects' cells, a cutoff of 600 eV or four k-points moved r²SCAN's shifts by at most 0.01 eV, or 2% of their mean size. Between gases, such shifts were within about 5% of those of PySCF with all electrons, though each metal had only two or three gases. No larger cell was tried, and no second code has repeated a film.", "lab_check": "Against hydroxyls' measured O 1s shifts in eight crystalline hydroxides and oxyhydroxides, r²SCAN's were 14% (0.16 eV) off on average, mostly too small, which passes our bar of 25%. LAK's and HSE06's were 12% off. In amorphous InGaZnO₄, ZnGa₂O₄ and ZnAl₂O₄, seven separations of O 1s from a metal's line, less the same in that metal's own oxide, were 92% (0.23 eV) off in r²SCAN, which misses that bar, though the sources themselves scatter by 0.1 to 0.3 eV. The shifts of metal–metal bonds in GaSe and InSe had the right sign and were 33% too small, but are too few for a test. No shift at a vacancy or a hydride was checked.", "series": "XPS shifts: pairs of H in oxygen vacancies in amorphous Ga₂O₃", "cell": {"name": "cell 7, site 179", "atoms_with_no_defect": "Ga72 O108", "side_Å": 12.8, "film's_density_g/cm³": 5.26}, "charge": "+2", "hydrogen_is": "one H on metal and a hydroxyl", "metals_about_the_vacant_site_in_the_perfect_film": "Ga3", "atoms_within_4_Å_of_the_defect_or_described_below,_by_their_numbers_in_this_cell,_xyz_in_Å": "the vacant site: 0.23 -0.18 0.06; H 179: 0.00 0.00 0.00; H 180: 2.06 0.31 1.47; O 90: 2.42 0.28 0.50; O 99: 1.37 -0.10 2.66; Ga 0: -0.72 -1.47 -0.67; Ga 48: 1.02 1.39 -0.41; Ga 59: 2.76 -1.58 0.58; Ga 65: -0.25 -0.68 2.25; O 114: -0.72 -0.57 -2.35; O 152: -1.12 -2.00 1.35; O 176: 3.56 2.68 1.99; Ga 36: 1.58 0.93 4.23; O 167: -0.48 2.51 -1.32; O 130: 1.08 2.91 0.69; O 123: -2.55 -1.31 -0.62; O 95: 1.37 -2.56 1.38; O 110: 1.88 1.08 -2.04; O 137: -2.70 1.38 -0.07; O 133: -0.09 -3.18 -0.75; Ga 71: 4.69 1.19 2.94; O 169: -1.47 0.57 2.72; O 156: 3.41 1.00 4.23; O 115: 5.19 0.76 1.13; O 101: 3.79 -2.35 1.89; O 96: 0.79 2.47 3.53; Ga 54: 0.65 0.33 -3.17; Ga 47: 1.90 3.45 2.33; Ga 27: 4.44 2.29 0.36; Ga 69: -3.33 0.17 -1.45; O 117: 3.31 -2.17 -1.07; Ga 38: -3.07 1.29 1.77; Ga 24: -0.15 -3.79 1.26; Ga 46: -3.12 -2.07 0.99; Ga 5: -2.43 2.93 -1.14; O 157: 0.74 -0.67 5.09", "atoms": [{"line": "O 1s of atom 90", "is": "a hydroxyl's O", "neighbours_(and_how_many_O_each_metal_has)": "Ga at 1.89 Å (4 O), Ga at 2.00 Å (4 O); H at 1.035 Å", "from_the_defect_Å": 1.03, "in_the_perfect_film": "Ga at 1.84 Å (4 O), Ga at 1.90 Å (5 O), Ga at 2.01 Å (5 O)", "moved_from_there_Å": 0.55, "initial-state_shift_in_r²SCAN_eV": 0.53, "of_which_the_change_from_the_perfect_film_eV": 1.2, "shift_with_the_hole_eV": {"r²SCAN": 0.73, "LAK": 0.81, "HSE06": 0.74}}, {"line": "Ga 2p of atom 48", "is": "the nearest metal to an H on metal", "neighbours": "O at 1.87, 1.88, 2.00 and 2.08 Å; H at 1.77 Å; nearest metal Ga at 2.87 Å", "from_the_defect_Å": 1.77, "in_the_perfect_film": "O at 1.84, 1.86, 1.87 and 1.89 Å; nearest metal Ga at 2.99 Å", "moved_from_there_Å": 0.36, "initial-state_shift_in_r²SCAN_eV": 0.84, "of_which_the_change_from_the_perfect_film_eV": 0.84, "shift_with_the_hole_eV": {"r²SCAN": 0.61, "LAK": 0.65, "HSE06": 0.67}}], "other_atoms_within_4_Å": {"columns": "the atom (and its neighbours), its distance from the defect in Å, its initial-state shift in r²SCAN, and the change in that from the perfect film, in eV", "rows": ["O 99 (Ga2, was Ga3) 1.44 -0.30 0.22", "Ga 0 (4 O and 1 H, was 4 O) 1.76 0.49 0.55", "Ga 59 (4 O, was 5 O) 2.20 0.19 0.32", "Ga 65 (3 O, was 4 O) 2.30 0.79 1.03", "O 114 (Ga3) 2.53 0.58 0.09", "O 152 (Ga4, was Ga3) 2.60 0.62 0.75", "O 176 (Ga3, was Ga4) 2.85 -0.04 0.13", "Ga 36 (5 O, was 4 O) 2.87 0.05 -0.09", "O 167 (Ga4, was Ga3) 2.88 -0.01 0.59", "O 130 (Ga3) 2.88 0.46 0.10", "O 123 (Ga3) 2.93 -0.04 0.19", "O 95 (Ga3) 2.95 -0.29 0.66", "O 110 (Ga3) 2.96 0.26 0.17", "O 137 (Ga3) 3.03 -0.31 0.18", "O 133 (Ga3) 3.12 0.05 0.24", "Ga 71 (5 O) 3.13 -0.28 -0.05", "O 169 (Ga3) 3.14 0.19 0.29", "O 156 (Ga3) 3.15 -0.19 -0.23", "O 115 (Ga3) 3.17 -0.19 0.29", "O 101 (Ga3) 3.20 -0.35 0.26", "O 96 (Ga3) 3.24 0.34 -0.12", "Ga 54 (4 O) 3.25 -0.25 0.07", "Ga 47 (4 O) 3.26 0.42 -0.02", "Ga 27 (4 O, was 5 O) 3.28 0.18 0.29", "Ga 69 (5 O) 3.63 0.26 0.06", "O 117 (Ga3) 3.77 0.41 0.53", "Ga 38 (5 O) 3.77 -0.06 0.09", "Ga 24 (6 O) 3.82 -0.28 0.33", "Ga 46 (5 O) 3.88 0.28 0.20", "Ga 5 (5 O) 3.97 0.15 0.23", "O 157 (Ga3) 3.97 0.75 -0.04"]}, "initial-state_shifts_in_r²SCAN_of_the_cell's_106_O_other_than_a_hydroxyl's": {"mean_change_from_the_perfect_film_of_the_18_within_4_Å_eV": 0.24, "greatest_eV": {"here": 0.89, "at_the_same_sites_in_the_perfect_film": 0.9}, "number_over_+0.8_eV": {"here": 3, "at_the_same_sites_in_the_perfect_film": 2}}, "rough_addition_to_the_shifts_beside_the_defect_if_it_were_alone,_with_no_background_or_free_carriers,_as_a_point_charge_in_the_film's_calculated_static_permittivity_eV": 0.47, "mean_seconds_for_one_hole_on_16_vCPUs,_with_the_last_two_starting_from_r²SCAN's_orbitals": {"the start in PBEsol": 358, "r²SCAN": 414, "LAK": 442, "HSE06": 3100}, "run_times": ["r²SCAN ground state, with core levels and field gradients, in VASP, 2 runs (180 to 181 atoms): 574 to 1,113 s each on 16 vCPUs (AMD EPYC).", "single points with a core hole in r²SCAN, then LAK, then HSE06, in VASP, 2 runs (181 atoms): 3,497 to 5,133 s each on 16 vCPUs (AMD EPYC, Intel Xeon).", "LAK ground state, with core levels and field gradients, in VASP (181 atoms): 674 s on 16 vCPUs (AMD EPYC).", "HSE06 ground state, with core levels and field gradients, in VASP (181 atoms): 3,802 s on 16 vCPUs (Intel Xeon)."]}